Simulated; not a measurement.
{"formula": "K2MnF6", "space_group": "Fm-3m", "property": "magnetocrystalline anisotropy and orbital moments", "method": {"name": "r²SCAN with spin–orbit coupling, in the projected form, by second variation", "program": "dft", "known_error": "On insulators with first-row d³ or high-spin d⁵ ions in our tests, it missed the measured anisotropy by up to 0.35 meV per magnetic atom. On eight of those in the DFT code, second variation missed by up to 0.13 meV, which was half of that crystal's measured value, and gave the wrong sign for one with a tiny anisotropy. r²SCAN has no unique form for spins that can tilt. On 60 random magnets with small cells, in the DFT code but with older PAW data and coarser k-meshes, the spin–orbit part in its multicollinear form, which we trust less, differed from the projected form's by a median of 21%, and had the other sign for 6. In the projected form, second variation came within 10% of self-consistent runs for 56 of the 58 of those that had both."}, "notes": ["These values belong to the calculated collinear order, which may well not be the real one, and another order would have others.", "The anisotropy is for 0 K, and includes the dipolar energy. We haven't tested the orbital moments against measurements.", "The remaining notes are on the crystal's structure and ground state.", "In our tests on five chlorides and bromides, the gap in r²SCAN with a U was up to 1.5 eV too narrow. We have tested no fluoride, whose gap may be several eV too narrow.", "r²SCAN+U can choose the wrong magnetic order, or give one to a crystal that really has none."], "caution": "Some of these results are doubtful; see the notes after them.", "structure": {"cell": {"a": 8.123}, "sites": [["K", "8c", 0.25, 0.25, 0.25], ["Mn", "4a", 0, 0, 0], ["F", "24e", 0.2228, 0, 0]], "relaxed_in": "r²SCAN+U (U = 1.7 eV on Mn)", "starting_structure": "a calculated one from the Materials Project"}, "values": {"anisotropy_constant_MJ_per_m3": -0.014, "anisotropy_energy_meV_per_magnetic_atom": -0.012, "easy_plane_at_right_angles_to": "c", "direction_is_clear_of_the_known_error": false, "orbital_moments_μB": {"spins along c": {"Mn": -0.015}, "spins along a": {"Mn": -0.015}}}, "ground_state": {"method": "r²SCAN+U", "program": "dft", "energy_above_hull_meV_per_atom": 5, "magnetic_order": "antiferromagnetic", "kind_of_order_is_decided_in_this_method": false}, "notes_on_the_results": {"notes": ["In the calculated order, spins are opposed in 2/3 of the Mn–Mn pairs at 5.74 Å and in none at 8.12 Å. The real crystal's pattern can be another.", "Spin–orbit coupling is added to the collinear state by second variation. In r²SCAN the spin moments within atomic spheres are Mn ±2.44, F ±0.03 μB. This calculation leaves out the U, so its moments and gap differ from the ground state's. Without spin–orbit coupling, and on a rough k-mesh, the gap is about 3.8 eV.", "The spins come out lying in the plane at right angles to c. Along c they cost 0.0115 meV per magnetic atom more, so K = −0.0138 MJ/m³. K is less than semilocal functionals usually miss by in an insulator, so which direction is easier isn't settled. The order has less symmetry than the crystal, and this is for the domain whose spins are reversed by the shortest step along [011] and kept by that along [110].", "In meV per magnetic atom, the energy along a less that along c is made of +0.0003 from spin–orbit coupling in second variation and −0.0118 from the dipolar fields between the atoms (without a sample's shape). Half the change in each element's spin–orbit energy is K +0.0000, Mn +0.0003, F +0.0000. That splits what two elements cause together equally between them, and would add up to the first part if second order were exact.", "Orbital moments are means over a site's atoms, projected on orthogonalised (Löwdin) atomic orbitals, in second variation, and positive where parallel to the atom's spin.", "The dipolar part is summed over the spin density of the run without spin–orbit coupling. It leaves out each atom's field on itself, taking an atom to be all the points that lie nearest to it.", "In its projected form, r²SCAN sees the spin density only along the direction that is being tested, so a tilt of the spins away from that direction has no exchange field.", "The finest k-mesh has 256 points, with a smearing of 0.05 eV. The directions are compared by their free energies at that smearing. The PAW data and the cutoff, of 627 eV, are the defaults of the DFT code.", "The remaining notes are on the crystal's structure and ground state.", "The crystal lies 5 meV per atom above another structure of this formula, one built by analogy with a form of K₂TcF₆, in space group P-3m1.", "The magnetic order is undecided, since the lowest states are too close to rank with confidence.", "The gap depends on the order: in r²SCAN+U and on the same k-points, another state, with a net moment of 3.0 μB per formula unit, has a gap that is 0.08 eV narrower."]}, "run_times": {"this_property": ["r²SCAN single point (18 atoms, 32 k-points, spin-polarised): 11 s on 4 vCPUs (Intel Xeon).", "NumPy and SciPy, dipolar sum over the spin density: 10 s on 4 vCPUs (Intel Xeon).", "r²SCAN single point with force-theorem magnetic anisotropy, continued from the converged state, 2 runs (18 atoms, 32 k-points, spin-polarised): 36 s and 87 s (256-point k-mesh for the non-self-consistent bands) on 4 vCPUs (Intel Xeon).", "Together these used 9.6 vCPU-minutes."]}}